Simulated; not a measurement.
{"formula": "Sm3TaO7", "space_group": "C222_1", "property": "second-order optical susceptibility", "method": {"name": "r²SCAN perturbation theory to third order, for the electrons at low frequency with the ions held", "program": "Our DFT code, with our own scripts for the figures over directions", "known_error": "In our tests on 17 crystals with gaps over 1.5 eV in r²SCAN, a main entry was typically 15% from the one measured with infrared light and at worst 3 times it, in NaNO₂, and small entries were far rougher."}, "notes": ["The response has local fields but no excitons, and keeps r²SCAN's own gap, which is about 4.1 eV on its k-mesh, though a mesh can miss the band edges.", "d is half of χ⁽²⁾, in Voigt's notation with x, y and z along a, b and c. Symmetry, and Kleinman's at low frequency, gives the entries that aren't listed, and all change sign in the inverted crystal.", "A powder's d is Kurtz and Perry's root mean square over orientations, which ignores phase matching. The largest d is a size, without its sign.", "Miller's ratio is the powder's d over the cube of the mean linear susceptibility.", "The tests that give the known error had no compound of Sm.", "The values leave out spin–orbit coupling.", "The remaining notes are on the crystal's structure and ground state.", "Sm is calculated as trivalent, with its 4f electrons held in the core, so their moment and levels are left out. Its PAW file is pslibrary's, regenerated with an added f projector that was set by agreement with VASP.", "Sm's empty 4f level may really lie below the conduction band, and narrow the gap.", "The gap in r²SCAN is usually too narrow, unless a real 4f level lies inside it.", "With spin–orbit coupling a gap in r²SCAN is usually too narrow, so it needn't be nearer the real one than the gap without.", "The ground state's values with spin–orbit coupling are our DFT code's without it, plus the changes that VASP finds in r²SCAN, since our DFT code can't add it with our PAW files that hold 4f electrons in the core."], "caution": "The crystal's structure or ground state is in some doubt; see the notes after the results.", "structure": {"cell": {"a": 7.666, "b": 10.71, "c": 7.57}, "sites": [["Sm", "4a", 0.0338, 0, 0], ["Sm", "8c", 0.2325, 0.2687, 0.7588], ["Ta", "4a", 0.5016, 0, 0], ["O", "4b", 0, 0.1294, 0.25], ["O", "4b", 0, 0.5619, 0.25], ["O", "4b", 0, 0.8624, 0.25], ["O", "8c", 0.1758, 0.3733, 0.0412], ["O", "8c", 0.2013, 0.3787, 0.477]], "relaxed_in": "r²SCAN", "starting_structure": "a measured one from the Crystallography Open Database"}, "values": {"powder_d_pm_per_V": 0.14, "largest_d_with_pump_and_harmonic_polarised_alike_pm_per_V": 0.19, "light_polarised_for_that_d": "at θ = 55° from z and φ = 45° from x", "d_pm_per_V": {"d14": -0.16}, "refractive_indices_for_light_polarised": {"along a": 2.083, "along b": 2.09, "along c": 2.051}, "miller_ratio_pm_per_V": 0.004}, "ground_state": {"method": "r²SCAN", "program": "our DFT code", "energy_above_hull_meV_per_atom": 0, "magnetic_order_without_4f_moments": "none"}, "notes_on_the_results": {"notes": ["The remaining notes are on the crystal's structure and ground state.", "The ground state's band edges weren't searched for again with spin–orbit coupling, so its gap with that may be too wide."]}, "run_times": {"this_property": ["Our DFT code, r²SCAN DFPT Raman tensors and χ⁽²⁾ with their ground state (22 atoms, 18 k-points, 144-point k-mesh for the field's response in a reduced basis): 19 min on 16 vCPUs (AMD EPYC)."]}}